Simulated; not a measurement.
{"material": "amorphous SiO₂/largely crystalline HfO₂ with an oxide layer of 50% Ba and 50% V", "family": "dipole layers between amorphous silica and largely crystalline hafnia", "design": {"dopant": "Ba", "codopant": "V", "share": 50}, "added_cations_1e14_per_cm2": {"Ba": 3.63, "V": 3.63}, "method": "Learned potentials made this structure. NEP89 quenched the two films, and PET-MAD relaxed them, and then, with every mass set to 25 u, melted the middle of the stack at 5000 K, held it at 3200 K for 4.5 ps, cooled it to 1400 K in 9 ps and then to 100 K, and relaxed it. r²SCAN at 500 eV (PAW, Γ point, dipole correction) then relaxed it for up to 12 steps, towards 0.12 eV/Å. Atoms tagged 0 stayed where the potentials put them, and those tagged 2 moved as one body. The undoped stacks' and crystalline oxides' values were calculated beforehand in the DFT code, with the same PAW files. A threshold shift is the vacuum step of a blank, which is the same stack with a layer of HfO₂, less this stack's.", "check_against_measurements": "This method missed its check: for six elements, differences between mean shifts were 0.32 V off, where 0.25 was allowed and predicting no change gives 0.44. That supports a large change's direction, and not its size. The other quantities are unchecked. No measured shift was compared for Ba. No measured shift was compared for V.", "limits": "There is no silicon channel, gate metal or fixed charge, and the layer was put at the interface by hand. The potentials have no explicit long-range electrostatics. PET-MAD's energies favour large dipoles more than r²SCAN's do, so it probably exaggerates differences between layers. The slab's free faces can set its gap. The melt's height is fixed by an assumed volume for each oxide, which the added thickness mostly repeats.", "note": "This is one small glass. Its step scatters from glass to glass by 0.6 to 1.2 V, depending on the layer, so only the mean of many is a prediction. A state's shares are as the DFT code divides it among the atoms, and another division would give other shares.", "zero_of_the_shifts": "The blank only adds HfO₂ to HfO₂, which should shift nothing, yet its vacuum step lies 0.26 ± 0.05 V from that of the stack with no layer, for an unknown cause. So the zero of these shifts is unsure by about that much, and those from the blank were mostly more negative than the measured ones.", "threshold_shift_of_all_cells_V": {"mean": -0.621, "standard_error": 0.083, "cells": 127, "mean_from_the_stack_with_no_layer": -0.362}, "r2SCAN": {"vacuum_step_hafnia_less_silica_eV": -0.217, "slab_gap_eV": 2.866, "highest_filled_state_shares": {"O": 0.95, "Si": 0.0, "Hf": 0.04, "V": 0.0, "Ba": 0.0}, "lowest_empty_state_shares": {"O": 0.28, "Si": 0.01, "Hf": 0.03, "V": 0.67, "Ba": 0.01}, "threshold_shift_V": -0.55, "largest_force_left_eV_per_angstrom": 0.205, "dopants": {"Ba": {"effective_coordination_number": 5.28, "oxygen_bond_angstrom": 2.707, "share_of_its_oxygens_on_Si": 0.42, "share_of_its_oxygens_on_Hf": 0.37}, "V": {"effective_coordination_number": 3.83, "oxygen_bond_angstrom": 1.709, "share_of_its_oxygens_on_Si": 0.19, "share_of_its_oxygens_on_Hf": 0.5}}, "Si_O_Si_bridges": 44, "oxygens_on_one_Si": 8, "O_O_bonds": 0}, "structure_from_the_learned_potentials": {"cell_angstrom": [10.5, 10.5, 30.0], "elements": "O Si Si O O Si Si O O Si O O O O O O Si Si O O O O O Si O O O O O Si O O Si Si Si O O O O O Si O Si O O Si O Si O O O O O O Si Si Si O Si O Si O O O O O Si Si Si O O O O O Hf O O O O O Hf O Hf O Hf O O O O Hf O O O O O Hf O Hf Hf O Hf O O Hf Hf O O O O Hf O O Hf O O Hf Hf O Hf Hf O Hf Hf O O O Hf O O O O Hf O Hf O O Hf Hf O O O O O O V O O V O O Ba V O Ba O O O O O O O Ba O V O Ba", "tags": "1000100101101101111100110000111110100111001011001001100111001011001001112222122121212212112222211222212112121122122112121111112121122112221111111111111111111111111111", "positions_angstrom": [[2.32, 2.607, 11.043], [0.858, 0.258, 6.594], [0.683, 7.931, 6.246], [0.767, 7.976, 7.876], [0.224, 3.652, 13.368], [5.648, 7.048, 6.501], [1.409, 3.101, 6.659], [4.454, 5.952, 12.605], [6.904, 7.275, 5.449], [3.614, 1.552, 11.106], [0.479, 10.184, 11.926], [8.52, 2.298, 8.122], [4.904, 2.163, 11.865], [5.976, 10.339, 11.93], [2.857, 6.079, 7.966], [3.148, 0.216, 11.86], [1.458, 7.047, 11.789], [6.407, 1.445, 11.896], [0.022, 7.702, 11.375], [2.052, 9.086, 10.087], [10.346, 3.455, 6.401], [1.143, 9.414, 5.712], [8.019, 9.185, 16.288], [9.862, 9.162, 11.211], [4.306, 6.373, 5.845], [8.108, 4.556, 6.9], [7.948, 8.412, 7.533], [8.141, 2.042, 5.649], [8.329, 9.328, 11.631], [7.827, 2.732, 9.539], [9.274, 5.563, 11.972], [2.104, 6.281, 10.517], [5.478, 6.348, 11.493], [8.178, 8.204, 5.912], [6.768, 9.164, 11.142], [1.36, 10.481, 8.117], [1.685, 6.778, 5.718], [3.753, 1.601, 9.462], [6.514, 9.315, 9.562], [2.337, 8.266, 12.445], [8.206, 0.493, 6.202], [6.148, 6.028, 7.649], [10.254, 5.144, 13.185], [6.993, 0.261, 7.297], [0.5, 10.27, 16.581], [2.014, 9.622, 11.631], [1.627, 2.932, 8.246], [8.802, 3.104, 6.725], [9.954, 9.483, 9.628], [5.395, 8.51, 7.23], [6.852, 3.969, 9.151], [8.781, 3.538, 10.59], [4.697, 6.537, 10.026], [9.749, 0.4, 6.716], [2.838, 5.842, 6.372], [2.719, 2.902, 9.429], [8.26, 5.097, 10.823], [6.759, 5.327, 11.397], [6.639, 9.308, 7.965], [1.596, 1.596, 6.026], [1.554, 9.753, 17.733], [2.412, 4.269, 6.086], [6.186, 7.818, 11.777], [7.066, 1.592, 10.38], [9.667, 7.594, 5.723], [8.064, 9.692, 5.207], [3.322, 5.865, 9.507], [0.899, 9.18, 8.967], [7.376, 5.182, 8.217], [8.352, 5.893, 9.354], [1.148, 6.005, 12.967], [3.549, 4.263, 9.539], [4.55, 6.532, 22.981], [4.22, 8.281, 24.792], [3.071, 10.032, 24.366], [7.029, 4.782, 24.746], [3.119, 1.464, 20.708], [9.473, 8.285, 24.789], [7.071, 10.035, 22.786], [2.199, 2.662, 16.167], [0.408, 1.282, 23.26], [1.336, 5.776, 18.815], [5.664, 4.781, 23.268], [3.734, 0.657, 14.746], [3.074, 3.032, 24.364], [1.776, 4.787, 24.742], [4.189, 6.448, 18.246], [7.077, 6.526, 22.785], [8.326, 0.867, 20.669], [8.161, 7.697, 17.937], [4.547, 3.032, 22.973], [4.546, 10.035, 22.982], [9.799, 6.536, 22.976], [1.775, 1.282, 24.732], [9.472, 4.787, 24.793], [2.132, 10.118, 20.582], [8.504, 4.623, 20.97], [8.327, 6.532, 24.369], [5.662, 1.284, 23.271], [9.47, 1.278, 24.788], [8.326, 3.033, 24.374], [8.363, 8.412, 21.241], [1.822, 3.036, 22.78], [4.578, 1.408, 19.204], [7.472, 2.748, 20.555], [7.078, 3.033, 22.788], [2.671, 5.546, 16.24], [9.798, 3.036, 22.984], [5.835, 1.204, 21.152], [2.322, 3.418, 20.587], [9.792, 10.032, 22.971], [7.031, 8.282, 24.738], [7.699, 6.481, 20.831], [1.822, 10.029, 22.779], [1.826, 6.532, 22.78], [9.884, 4.563, 19.387], [6.734, 9.903, 20.56], [4.216, 1.287, 24.792], [1.882, 4.123, 17.564], [3.074, 6.531, 24.367], [3.372, 3.415, 18.764], [9.634, 9.787, 20.47], [1.624, 6.644, 20.579], [5.9, 5.266, 21.054], [3.217, 5.314, 20.759], [4.538, 7.495, 15.813], [0.413, 4.786, 23.265], [0.598, 8.376, 21.207], [1.779, 8.284, 24.736], [0.538, 0.755, 21.052], [2.305, 8.412, 17.157], [8.326, 10.031, 24.368], [7.028, 1.286, 24.747], [4.716, 6.685, 20.207], [9.198, 6.55, 19.289], [4.219, 4.778, 24.787], [0.412, 8.286, 23.261], [5.66, 8.283, 23.268], [6.629, 6.94, 19.107], [8.223, 9.413, 18.984], [0.661, 4.788, 21.144], [0.909, 3.162, 19.182], [7.819, 5.982, 16.703], [5.414, 10.13, 19.124], [9.729, 9.079, 15.929], [4.787, 1.52, 17.148], [5.962, 2.847, 19.298], [3.367, 7.019, 16.856], [9.89, 9.082, 14.311], [7.32, 1.728, 13.131], [3.032, 4.173, 13.419], [9.043, 4.985, 16.007], [4.656, 3.206, 15.142], [5.954, 4.207, 17.223], [10.305, 4.536, 17.135], [8.277, 3.597, 15.615], [2.652, 0.173, 18.521], [9.982, 7.647, 16.79], [3.076, 8.075, 20.388], [5.731, 8.18, 21.193], [9.599, 5.76, 14.546], [5.679, 9.527, 14.69], [0.652, 9.446, 19.066], [3.789, 1.937, 15.815], [8.546, 3.211, 18.922], [9.629, 1.595, 14.039]]}, "structure_after_r2SCAN": {"cell_angstrom": [10.5, 10.5, 30.0], "elements": "O Si Si O O Si Si O O Si O O O O O O Si Si O O O O O Si O O O O O Si O O Si Si Si O O O O O Si O Si O O Si O Si O O O O O O Si Si Si O Si O Si O O O O O Si Si Si O O O O O Hf O O O O O Hf O Hf O Hf O O O O Hf O O O O O Hf O Hf Hf O Hf O O Hf Hf O O O O Hf O O Hf O O Hf Hf O Hf Hf O Hf Hf O O O Hf O O O O Hf O Hf O O Hf Hf O O O O O O V O O V O O Ba V O Ba O O O O O O O Ba O V O Ba", "tags": "1000100101101101111100110000111110100111001011001001100111001011001001112222122121212212112222211222212112121122122112121111112121122112221111111111111111111111111111", "positions_angstrom": [[2.346, 2.576, 11.047], [0.858, 0.258, 6.594], [0.683, 7.931, 6.246], [0.767, 7.976, 7.876], [0.258, 3.394, 13.261], [5.648, 7.048, 6.501], [1.409, 3.101, 6.659], [4.537, 5.976, 12.755], [6.904, 7.275, 5.449], [3.591, 1.463, 11.131], [0.441, 9.946, 12.039], [8.52, 2.298, 8.122], [4.906, 2.049, 11.86], [5.973, 10.259, 11.898], [2.857, 6.079, 7.966], [3.082, 0.127, 11.885], [1.381, 6.837, 11.805], [6.429, 1.353, 11.822], [0.014, 7.534, 11.273], [2.036, 9.034, 10.098], [10.346, 3.455, 6.401], [1.143, 9.414, 5.712], [7.147, 8.214, 16.136], [9.845, 8.997, 11.203], [4.306, 6.373, 5.845], [8.108, 4.556, 6.9], [7.948, 8.412, 7.533], [8.141, 2.042, 5.649], [8.316, 9.159, 11.597], [7.777, 2.684, 9.516], [9.268, 5.418, 11.973], [2.09, 6.053, 10.567], [5.475, 6.244, 11.511], [8.178, 8.204, 5.912], [6.756, 9.084, 11.136], [1.36, 10.481, 8.117], [1.685, 6.778, 5.718], [3.705, 1.469, 9.475], [6.514, 9.242, 9.554], [2.325, 8.066, 12.411], [8.206, 0.493, 6.202], [6.148, 6.028, 7.649], [10.173, 4.858, 13.197], [6.993, 0.261, 7.297], [-0.357, 9.414, 16.537], [1.991, 9.479, 11.67], [1.627, 2.932, 8.246], [8.802, 3.104, 6.725], [9.97, 9.467, 9.659], [5.395, 8.51, 7.23], [6.852, 3.969, 9.151], [8.751, 3.45, 10.561], [4.65, 6.397, 10.083], [9.749, 0.4, 6.716], [2.838, 5.842, 6.372], [2.728, 2.808, 9.424], [8.247, 5.0, 10.82], [6.746, 5.237, 11.412], [6.639, 9.308, 7.965], [1.596, 1.596, 6.026], [0.702, 8.858, 17.663], [2.412, 4.269, 6.086], [6.129, 7.742, 11.74], [6.959, 1.522, 10.249], [9.667, 7.594, 5.723], [8.064, 9.692, 5.207], [3.298, 5.737, 9.5], [0.899, 9.18, 8.967], [7.376, 5.182, 8.217], [8.343, 5.864, 9.379], [1.016, 5.864, 13.034], [3.597, 4.151, 9.432], [3.638, 5.59, 22.906], [3.308, 7.34, 24.717], [2.16, 9.09, 24.291], [6.117, 3.84, 24.67], [2.229, 0.528, 20.666], [8.561, 7.343, 24.714], [6.16, 9.093, 22.711], [1.387, 1.736, 16.062], [-0.504, 0.34, 23.184], [0.516, 4.822, 18.76], [4.753, 3.839, 23.192], [2.889, -0.369, 14.726], [2.163, 2.09, 24.288], [0.865, 3.845, 24.667], [3.307, 5.553, 18.118], [6.166, 5.584, 22.709], [7.43, -0.061, 20.591], [7.287, 6.788, 17.843], [3.636, 2.09, 22.898], [3.634, 9.093, 22.906], [8.887, 5.594, 22.901], [0.863, 0.34, 24.657], [8.56, 3.845, 24.717], [1.253, 9.182, 20.53], [7.608, 3.67, 20.876], [7.416, 5.59, 24.294], [4.751, 0.342, 23.196], [8.558, 0.336, 24.712], [7.414, 2.091, 24.299], [7.45, 7.495, 21.124], [0.91, 2.094, 22.704], [3.678, 0.494, 19.157], [6.577, 1.806, 20.492], [6.166, 2.091, 22.713], [1.68, 4.644, 16.163], [8.886, 2.094, 22.909], [4.941, 0.273, 21.074], [1.417, 2.486, 20.55], [8.88, 9.09, 22.896], [6.119, 7.34, 24.663], [6.805, 5.552, 20.754], [0.91, 9.087, 22.704], [0.915, 5.59, 22.704], [8.993, 3.63, 19.309], [5.84, 8.963, 20.476], [3.305, 0.345, 24.716], [1.06, 3.172, 17.545], [2.162, 5.589, 24.292], [2.486, 2.469, 18.757], [8.755, 8.859, 20.37], [0.732, 5.716, 20.52], [5.014, 4.343, 20.959], [2.327, 4.376, 20.706], [3.565, 6.384, 15.561], [-0.499, 3.844, 23.19], [-0.313, 7.438, 21.132], [0.867, 7.342, 24.661], [-0.35, -0.186, 20.977], [1.477, 7.536, 17.049], [7.414, 9.09, 24.293], [6.116, 0.344, 24.672], [3.829, 5.738, 20.104], [8.321, 5.609, 19.204], [3.307, 3.836, 24.711], [-0.5, 7.344, 23.186], [4.748, 7.341, 23.192], [5.765, 6.031, 19.01], [7.366, 8.506, 18.867], [-0.243, 3.852, 21.066], [0.017, 2.227, 19.104], [7.063, 5.117, 16.512], [4.513, 9.212, 19.052], [8.882, 8.209, 15.848], [3.91, 0.683, 17.076], [5.083, 1.923, 19.227], [2.45, 6.08, 16.755], [9.174, 8.168, 14.258], [7.492, 1.694, 12.892], [2.96, 4.124, 13.636], [8.469, 4.348, 15.845], [3.908, 2.204, 14.943], [5.629, 2.853, 17.001], [9.494, 3.689, 17.087], [7.834, 2.963, 15.259], [1.789, -0.714, 18.452], [9.156, 6.792, 16.756], [2.186, 7.128, 20.324], [4.835, 7.229, 21.106], [9.328, 5.188, 14.548], [4.737, 8.243, 14.274], [-0.185, 8.508, 18.995], [2.971, 0.998, 15.68], [7.636, 2.289, 18.79], [9.666, 1.247, 14.092]]}, "run_times": ["melt and quench of 2 cells with the learned potential PET-MAD, 64 runs (166 atoms): 2,913 to 5,235 s each on 4 vCPUs (AMD EPYC, Intel Xeon).", "r²SCAN relaxation, 128 runs (166 atoms): 122 to 1,188 s each on 16 vCPUs (AMD EPYC, Intel Xeon).", "HSE06 single point, 4 runs (166 atoms): 581 to 1,053 s each on 16 vCPUs (AMD EPYC)."]}